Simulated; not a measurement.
{"formula": "Cs2BaCu2Cl6", "space_group": "C2/m", "property": "orbital make-up of the electronic states", "method": {"name": "r²SCAN+rVV10, with Löwdin's projections of the states", "program": "our DFT code", "known_error": "In our tests on 61 crystals, our DFT code and VASP agreed within 0.05 eV on a centre and 1 point on a share nine times in ten, but another choice of orbitals often changes a share by 10 to 60% of itself, and typically moves a centre by 0.1 eV, or by 0.3 for an early metal's d and 0.7 for a metal's p."}, "notes": ["Our DFT code projects the states on free atoms' orbitals, made orthogonal by Löwdin's method, and our own script averages over energy, so counts and shares are approximate.", "A shell's centre is the mean energy of the middle 80% of its filled states, over all its element's atoms, and its marks are the means around their 10% and 90% points. Its count includes its share of the bonds, so a formally empty shell has one too.", "Energies are from the valence-band top, and states are counted down to −12 eV, or −17 for Cs 5p, Ba 5p and Cl 3p. A shell may have gaps between its marks, so its centre is a mean and needn't be a level. Weight in a distant band can pull a mark far out, and the centre too.", "The shares of the highest filled and the lowest empty state are means over any states that are degenerate with them. Those within 0.3 eV can differ, since a flatter band nearby can outweigh that state.", "The empty d shell of Ba is projected on for the shares, and not for the counts.", "The empty d shell of Cs isn't projected on, so the other atoms' shares take in part of that weight.", "The d shell of Ba is wide enough to take in part of the neighbours' states, so its weight in the filled states can be too high.", "These states are calculated without spin–orbit coupling, which would split Ba 5p and Cs 5p.", "The remaining notes are on the crystal's structure and ground state.", "r²SCAN binds monovalent Cu in halides too weakly against divalent Cu and the metal, by 0.3 to 0.5 eV for each Cu atom in our tests against measurement. So it makes the real CuCl, CuBr and CuI unstable, and halides with less Cu too stable.", "r²SCAN+rVV10 puts Cu's and Ag's filled d levels too high, so such a compound's gap is typically 1 to 2 eV too narrow, and can close."], "caution": "Some of these results are doubtful; see the notes after them.", "values": {"filled_shells": {"Cs 5p": {"electrons_per_atom": 6.0, "centre_eV": -8.28, "lower_mark_eV": -8.3, "upper_mark_eV": -8.2}, "Ba 5p": {"electrons_per_atom": 6.0, "centre_eV": -12.67, "lower_mark_eV": -13.3, "upper_mark_eV": -12.2}, "Cu 3d": {"electrons_per_atom": 9.8, "centre_eV": -0.76, "lower_mark_eV": -3.0, "upper_mark_eV": -0.1}, "Cl 3p": {"electrons_per_atom": 5.7, "centre_eV": -3.57, "lower_mark_eV": -4.7, "upper_mark_eV": -2.1}}, "shares_within_0.3_eV_of_the_valence_band_top_percent": {"Cu 3d": 78, "Cl 3p": 18, "Ba 5d": 1, "the rest": 3}, "shares_within_0.3_eV_of_the_conduction_band_bottom_percent": {"Ba 5d": 9, "Cl 3p": 7, "Cu 3d": 4, "the rest": 80}, "shares_of_the_highest_filled_state_percent": {"Cu 3d": 74, "Cl 3p": 23, "the rest": 3}, "shares_of_the_lowest_empty_state_percent": {"Cu 3d": 5, "Cl 3p": 5, "the rest": 91}}, "structure": {"cell": {"a": 13.203, "b": 7.578, "c": 8.048, "beta": 120.04}, "sites": [["Cs", "4i", 0.2281, 0, 0.7119], ["Ba", "2a", 0, 0, 0], ["Cu", "4i", 0.4545, 0, 0.3121], ["Cl", "4i", 0.2608, 0, 0.1763], ["Cl", "8j", 0.0492, 0.2542, 0.3186]], "relaxed_in": "r²SCAN+rVV10", "starting_structure": "a calculated one from the Alexandria database"}, "ground_state": {"method": "r²SCAN+rVV10", "program": "our DFT code", "energy_above_hull_meV_per_atom": 76, "magnetic_order": "none"}, "notes_on_the_results": {"notes": ["The highest energy at which Cs 5p holds most of the states is −8.18 eV, and the next band begins 2.75 eV above that. The highest energy at which Ba 5p holds most of the states is −12.58 eV, and the next band begins 4.15 eV above that.", "The rest of the states lies in shells that aren't named, such as most elements' outer s, or in no orbital, as between the atoms. At the conduction-band bottom it is so large that the named shells are a poor description. Most metals' empty p shells aren't projected on, so their neighbours' counts and shares take in part of that weight.", "The remaining notes are on the crystal's structure and ground state.", "The crystal's relaxation moved far from the starting structure."]}, "run_times": {"this_property": ["Our DFT code, r²SCAN+rVV10 single point with density of states, 2 runs (11 atoms, 100 k-points, 800-point k-mesh for the density of states): 36 to 85 s each on 16 vCPUs (Intel Xeon).", "Of these, the runs added for the analysis of the shells (methods run: r²SCAN+rVV10) used 9.6 vCPU-minutes.", "Of these, the runs added for the analysis of the band edges (methods run: r²SCAN+rVV10) used 23 vCPU-minutes.", "A calculation may also rest on runs that weren't added for it."]}}